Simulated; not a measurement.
{"material": "GaN with Sc on 33.3% of the cation sites, with the dopants filling whole columns along c, stress-free", "series": ["GaN with 16 Sc on cation sites, in a cell of 48 formula units, stress-free: the dopants' arrangement changes", "GaN with n Sc on cation sites, in a cell of 48 formula units, with the dopants filling whole columns along c, stress-free: the number n changes"], "method": "Plane-wave PAW DFT in our DFT code, with static nuclei, in a neutral periodic cell of 48 formula units, Ga32Sc16N48. Structures were searched with the learned potential PET-MAD, which also proposed the steps, and relaxed on r²SCAN+rVV10's forces at the k-point (¼, ¼, ¼). Values in r²SCAN, PBEsol and LDA are each relaxed again in that functional, on its own lattice, and HSE06's are single points on the r²SCAN+rVV10 structures. Energies, gaps and charges are taken on four k-points that include Γ, after a search for lower electronic states, which also tries spin in the main method, and in the others if the gap is narrow. A gap is between the last filled and the first empty level there, a defect's included. The smooth cutoff is centred at 570 eV, or 510 eV in HSE06. The cell's size and c/a are free, and it keeps its hexagonal shape. Coordinations are Hoppe's effective ones, with their weighted bond lengths. The dopants' and vacancies' sites aren't searched again in the reversed state, so it can differ in energy. Uniform reversal is a climbing elastic band on which the columns of atoms along c are held in step. The atoms are otherwise free. A barrier is its top over the starting state. That top wasn't tested for a second unstable direction, so a lower way may lie beside it. The polarisation is half the charge that a reversal moves along c, by Berry phases. Those phases, and the images' and the reversed state's energies, are at (¼, ¼, ¼). The steepest slope is the field along c at which the band's own path would run downhill throughout. Nothing is relaxed in a field, so it only estimates the intrinsic coercive field. Real films switch by nuclei and moving walls, at lower fields. The free path holds no atoms, and its barrier depends on the cell's size. It was searched with PET-MAD, on which its way between the saddles rests. The other methods have only the saddle that is highest in the main one.", "known_errors": ["The checks against measurements give mean differences, for r²SCAN+rVV10 unless another method is named. Our marks were set beforehand. A value's is in brackets, and changes between compositions or stresses have to be within 50% of their size, with 80% going the right way.", "The polarisation, against the remanent one of AlScN, AlBN, AlYN, AlGdN, GaScN and ZnMgO films: 7% off on 15 values (mark 10%); the changes are 37% off; 6 of 6 go the right way. This met our marks.", "The steepest slope of a uniform reversal's energy against its polarisation, in stress-free cells, against alloy films' coercive fields: 4.0 times as large on 9 values (mark 50%). This missed our marks. In clamped AlScN it's 6 times. Films switch by nuclei and moving walls.", "That slope's relative changes, against those of coercive fields: the changes are 39% off; 12 of 14 go the right way. This met our marks.", "Barriers have no measured values. Other dopants weren't checked, nor the effects of vacancies.", "VASP's r²SCAN+rVV10 differs by 1% on 6 barriers (of 228 meV per formula unit on average).", "In undoped crystals, on 24 barriers (of 409 meV per formula unit on average), the differences from the RPA are 3% for r²SCAN+rVV10, 4% for r²SCAN, 8% for PBEsol, 4% for LDA and 2% for HSE06.", "The free path is searched twice, the second time harder, and the lower sound one is kept. ", "Our DFT code warns that the Berry phases' mesh is coarse, but 2×2×4 k-points changed 7 polarisations by 0.2% at most.", "Another quasi-random arrangement of the dopants changed 12 uniform barriers by 4% on average, and 19 meV per formula unit at most."], "starting_state": {"r²SCAN+rVV10": {"a_A": 3.299, "c_A": 5.192, "c_over_a": 1.574, "mean_u": 0.3862, "least_and_most_buckling_of_a_column_A": [0.47, 0.66], "volume_per_cation_site_A3": 24.47, "by_element": {"Ga": {"coordination": 4.0, "bond_A": 1.957, "bader_charge_e": 1.64}, "Sc": {"coordination": 4.0, "bond_A": 2.08, "bader_charge_e": 1.9}, "N": {"coordination": 3.9, "bond_A": 1.99, "bader_charge_e": -1.73}}}, "gap_eV": {"r²SCAN+rVV10": 2.97, "HSE06": 3.8}}, "uniform_reversal": {"by the layered hexagonal structure": {"motion": "Each buckled layer flattens, and buckles the other way.", "barrier_meV_per_formula_unit": {"r²SCAN+rVV10": 211.7, "r²SCAN": 223.7, "PBEsol": 192.1, "LDA": 192.3, "HSE06": 220.5}, "polarisation_uC_per_cm2": {"r²SCAN+rVV10": 116.4, "r²SCAN": 116.4, "PBEsol": 116.6, "LDA": 118.5}, "steepest_slope_as_a_field_there_and_back_MV_per_cm": {"r²SCAN+rVV10": [23.3, 23.3], "r²SCAN": [24.8, 24.8], "PBEsol": [21.4, 21.4], "LDA": [21.3, 21.4]}, "reversed_state's_energy_meV_per_formula_unit": {"r²SCAN+rVV10": -0.1, "r²SCAN": -0.1, "PBEsol": -0.1, "LDA": -0.1}, "r²SCAN+rVV10": {"anions'_mean_travel_against_the_cations_A": 1.182, "effective_charge_of_an_anion_over_that_travel_e": -3.01, "images": {"charge_switched_uC_per_cm2": [0.0, 6.4, 15.3, 27.8, 46.7, 76.0, 116.4, 157.0, 186.2, 205.0, 217.5, 226.4, 232.9], "energy_meV_per_formula_unit": [0.0, 11.4, 41.5, 84.8, 136.4, 187.3, 211.4, 187.2, 136.3, 84.7, 41.5, 11.3, -0.1], "largest_force_left_eV_per_A": 0.04}}, "top": {"r²SCAN+rVV10": {"a_A": 3.452, "c_A": 4.536, "c_over_a": 1.314, "mean_u": 0.5, "least_and_most_buckling_of_a_column_A": [0.0, 0.0], "volume_per_cation_site_A3": 23.41, "by_element": {"Ga": {"coordination": 4.1, "bond_A": 2.004, "bader_charge_e": 1.67}, "Sc": {"coordination": 4.7, "bond_A": 2.122, "bader_charge_e": 1.9}, "N": {"coordination": 4.2, "bond_A": 2.041, "bader_charge_e": -1.75}}}, "gap_eV": {"r²SCAN+rVV10": 1.9, "HSE06": 2.66}}}}, "lowest_free_path_found": {"search": "PET-MAD relaxed 10 paths, towards 1 reversed state. The one that was kept, by its r²SCAN+rVV10 top, began as the route by the layered hexagonal structure, taken by single columns. It has 17 high summits in PET-MAD, of which r²SCAN+rVV10 refined 1.", "barrier_meV_per_formula_unit": {"r²SCAN+rVV10": 92.0, "r²SCAN": 86.9, "PBEsol": 85.3, "LDA": 91.1, "HSE06": 83.8}, "r²SCAN+rVV10": {"barrier_eV_per_cell": 4.42, "barrier_over_the_lowest_uniform_one": 0.43, "columns_at_the_top": {"under a fifth of the way": 14, "on their way": 1, "over four fifths of the way": 9}}, "top": {"r²SCAN+rVV10": {"a_A": 3.308, "c_A": 5.271, "c_over_a": 1.594, "mean_u": 0.4775, "least_and_most_buckling_of_a_column_A": [-0.7, 0.69], "volume_per_cation_site_A3": 24.97, "by_element": {"Ga": {"coordination": 3.9, "bond_A": 1.952, "bader_charge_e": 1.65}, "Sc": {"coordination": 4.0, "bond_A": 2.077, "bader_charge_e": 1.9}, "N": {"coordination": 3.8, "bond_A": 1.986, "bader_charge_e": -1.73}}}, "gap_eV": {"r²SCAN+rVV10": 2.57, "HSE06": 3.37}}}, "changes": {"from": "GaN with Sc on 33.3% of the cation sites, stress-free", "the barrier to uniform reversal by the layered hexagonal structure, in meV per formula unit": {"r²SCAN+rVV10": 12.0, "r²SCAN": 12.3, "PBEsol": 10.6, "LDA": 11.5, "HSE06": 11.5, "methods_agree_on_the_sign": "yes"}, "the barrier on the lowest free path found, in meV per formula unit": {"r²SCAN+rVV10": 3.9, "r²SCAN": 3.4, "PBEsol": 3.2, "LDA": 4.0, "HSE06": 2.9, "methods_agree_on_the_sign": "yes"}, "the polarisation that reverses by the layered hexagonal structure, in μC/cm²": {"r²SCAN+rVV10": -0.1, "r²SCAN": -0.2, "PBEsol": -0.2, "LDA": -0.2, "methods_agree_on_the_sign": "too close to tell"}}, "r²SCAN+rVV10_structure_at_the_top_by_the_layered_hexagonal_structure": {"cell_A": [[10.357, 0.0, 0.0], [0.0, 11.959, 0.0], [0.0, 0.0, 9.072]], "fractional_positions": {"Ga": "0.9989 0.9993 0.9716; 0.1562 0.2487 0.9715; 0.9991 0.1634 0.2215; 0.1626 0.4142 0.2215; 0.9989 0.9993 0.4716; 0.1562 0.2487 0.4715; 0.9991 0.1634 0.7215; 0.1626 0.4142 0.7215; 0.9983 0.5007 0.9715; 0.1604 0.7529 0.9714; 0.0047 0.6692 0.2215; 0.1604 0.9198 0.2215; 0.9983 0.5007 0.4715; 0.1604 0.7529 0.4714; 0.0047 0.6692 0.7215; 0.1604 0.9198 0.7215; 0.3268 0.1677 0.2215; 0.3268 0.1677 0.7215; 0.4992 0.7523 0.9716; 0.4987 0.9220 0.2216; 0.4992 0.7523 0.4716; 0.4987 0.9220 0.7216; 0.8371 0.2484 0.9715; 0.6719 0.1600 0.2215; 0.8371 0.2484 0.4715; 0.6719 0.1600 0.7215; 0.6707 0.5029 0.9716; 0.8421 0.7480 0.9716; 0.8418 0.9157 0.2216; 0.6707 0.5029 0.4716; 0.8421 0.7480 0.4716; 0.8418 0.9157 0.7216", "Sc": "0.3258 0.9991 0.9716; 0.5019 0.2442 0.9715; 0.5044 0.4156 0.2216; 0.3258 0.9991 0.4716; 0.5019 0.2442 0.4715; 0.5044 0.4156 0.7216; 0.3245 0.4974 0.9715; 0.3287 0.6749 0.2216; 0.3245 0.4974 0.4715; 0.3287 0.6749 0.7216; 0.6746 0.9940 0.9716; 0.8391 0.4147 0.2216; 0.6746 0.9940 0.4716; 0.8391 0.4147 0.7216; 0.6714 0.6749 0.2216; 0.6714 0.6749 0.7216", "N": "0.0003 0.0023 0.2216; 0.1613 0.2494 0.2215; 0.9973 0.1630 0.4715; 0.1517 0.4102 0.4715; 0.0003 0.0023 0.7216; 0.1613 0.2494 0.7215; 0.9973 0.1630 0.9715; 0.1517 0.4102 0.9715; 0.0087 0.5070 0.2215; 0.1578 0.7597 0.2214; 0.0024 0.6634 0.4715; 0.1553 0.9134 0.4715; 0.0087 0.5070 0.7215; 0.1578 0.7597 0.7214; 0.0024 0.6634 0.9715; 0.1553 0.9134 0.9715; 0.3287 0.0018 0.2215; 0.5015 0.2383 0.2215; 0.3190 0.1728 0.4715; 0.5077 0.4192 0.4716; 0.3287 0.0018 0.7215; 0.5015 0.2383 0.7215; 0.3190 0.1728 0.9715; 0.5077 0.4192 0.9716; 0.3257 0.4967 0.2215; 0.4992 0.7624 0.2216; 0.3293 0.6736 0.4715; 0.4988 0.9125 0.4716; 0.3257 0.4967 0.7215; 0.4992 0.7624 0.7216; 0.3293 0.6736 0.9715; 0.4988 0.9125 0.9716; 0.6714 0.9954 0.2216; 0.8348 0.2402 0.2216; 0.6792 0.1664 0.4716; 0.8346 0.4164 0.4716; 0.6714 0.9954 0.7216; 0.8348 0.2402 0.7216; 0.6792 0.1664 0.9716; 0.8346 0.4164 0.9716; 0.6714 0.5040 0.2216; 0.8471 0.7549 0.2216; 0.6698 0.6698 0.4716; 0.8457 0.9087 0.4716; 0.6714 0.5040 0.7216; 0.8471 0.7549 0.7216; 0.6698 0.6698 0.9716; 0.8457 0.9087 0.9716"}}, "run_times": ["one route's r²SCAN+rVV10 relaxations and elastic bands in our DFT code, with starts and steps from PET-MAD (96 atoms): 596 s on 8 vCPUs (AMD EPYC).", "a search for paths with PET-MAD, and its r²SCAN+rVV10 saddles in our DFT code (96 atoms): 1,548 s on 16 vCPUs (AMD EPYC).", "a search for paths with PET-MAD, and its r²SCAN+rVV10 saddles in our DFT code (96 atoms): 7,052 s on 8 vCPUs (AMD EPYC).", "r²SCAN+rVV10 single points in our DFT code, with a search for lower electronic states and Bader charges (96 atoms): 730 s on 8 vCPUs (AMD EPYC).", "the phases, bands and saddle relaxed again in r²SCAN, in our DFT code, with steps from PET-MAD (96 atoms): 705 s on 8 vCPUs (AMD EPYC).", "r²SCAN single points in our DFT code, with a search for lower electronic states (96 atoms): 813 s on 8 vCPUs (Intel Xeon).", "the phases, bands and saddle relaxed again in PBEsol, in our DFT code, with steps from PET-MAD (96 atoms): 1,465 s on 8 vCPUs (Intel Xeon).", "PBEsol single points in our DFT code, with a search for lower electronic states (96 atoms): 151 s on 8 vCPUs (AMD EPYC 9755).", "the phases, bands and saddle relaxed again in LDA, in our DFT code, with steps from PET-MAD (96 atoms): 876 s on 8 vCPUs (AMD EPYC).", "LDA single points in our DFT code, with a search for lower electronic states (96 atoms): 153 s on 8 vCPUs (Intel Xeon).", "HSE06 single points in our DFT code, with a search for lower electronic states (96 atoms): 1,127 s on 16 vCPUs (AMD EPYC).", "r²SCAN+rVV10 single points in our DFT code, with a search for lower electronic states and Berry phases (96 atoms): 502 s on 16 vCPUs (Intel Xeon).", "r²SCAN single points in our DFT code, with a search for lower electronic states and Berry phases (96 atoms): 1,467 s on 8 vCPUs (Intel Xeon).", "PBEsol single points in our DFT code, with a search for lower electronic states and Berry phases (96 atoms): 207 s on 8 vCPUs (Intel Xeon).", "LDA single points in our DFT code, with a search for lower electronic states and Berry phases (96 atoms): 259 s on 8 vCPUs (Intel Xeon)."]}